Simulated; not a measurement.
{"film": "amorphous Ga–Zn oxide (Ga:Zn = 2:1)", "defect": "an added O₂ molecule", "series": "O₂ molecules in amorphous Ga–Zn oxide (Ga:Zn = 2:1), from site to site", "method": "Plane-wave PAW DFT in our DFT code, at the one k-point (¼, ¼, ¼) and at the film's own fixed lattice. r²SCAN found the structures, with the middle of a smooth cutoff at 330 eV in the searches and then at 540 eV. HSE06, DD-PBE0 and HISS are single points at those structures, at 510 eV. DD-PBE0 has 1/ε∞ = 0.313 of exact exchange, by the film's calculated ε∞, and HISS is a double range-separated hybrid. An even number of electrons was relaxed without spin, and then tested for a lower magnetic state in r²SCAN, but not in the hybrids. \"HSE06, relaxed\" is no single point, but has each structure converged again in HSE06. At each charge DFT relaxed starting structures about the site. Where a first round of those gave a form of the wanted sort, with an even number of electrons, a learned potential proposed more. The lowest form of that sort was taken, which needn't be the lowest in the cell. Where hops were searched, it then settled, step by step, into any lower minimum that it reaches with its charge kept, either over less than 0.2 eV or, if that minimum is no hop away, by a way no higher than its lowest hop. The film wasn't annealed about it. The two added O stay bonded: as a molecule at 0, a superoxide at −1 and a peroxide at −2. Unlike other even forms, the molecule was relaxed with spin, as a triplet, and has to keep at least 1.4 of its spin of 2 on its own atoms. Two separate added O may lie lower, and so may the charge −4, as two oxide ions. The first starts lay within about 3.5 Å of the chosen O, and were followed wherever they relaxed to. No dispersion correction was added, which would lower a molecule's energy in the film. Its turning and rattling are treated as harmonic vibrations, which is crude in a wide void. A formation energy has the Fermi level at the same method's conduction edge, counts O from ½O₂ at rest, and has Kumagai and Oba's correction for a charge's images. A level (q/q′) is the Fermi level at which those charges' lowest forms tie. Unless they say otherwise, levels are counted from the same method's conduction edge in the perfect cell, with its atoms at rest, so a positive one is in the band. The valence edge is that cell's highest filled level, and a level under it means that the holes would rather be in the band. Two charges' forms may lie at different places, and what is calculated from both then includes the energy of that move. The edges are from a 2×2×2 mesh through Γ. Electrons that spread over more than a quarter of the atoms are the band's, and give no value. Atoms' charges and spins, lengths and harmonic wavenumbers are r²SCAN's, the last with all but the defect's own atoms held. A free energy adds the ideal gases, those atoms' modes and an O₂'s spin states, less the chosen O's three modes for each O of the film that those atoms include or replace, and no other change in the film's vibrations or edges. To see whether the glass itself had relaxed, each of r²SCAN's forms was undone and relaxed, which can miss a gain. A form one hop away wasn't, and may include one. It's the end of a hop that was recorded, and others may end lower. In, Ga and Zn count as bonded to O, F or N within 2.65, 2.35 and 2.5 Å, and to Cl within 0.35 more. Two anions are bonded within 2.1 Å, or 2.3 with Cl. A metal's count of O leaves out an added O₂. Its bond to O is broken or made if it passes that length by 0.15 Å on both sides. Coordinates are in Å from the middle of the defect's anions, or from the O that has most of a lone hole, as are a form's distances to the chosen site and to other forms. The film's change leaves out any atom that is added or taken out, with its bonds.", "film's_making": "The film is modelled by 8 cubic, periodic and stoichiometric cells of 168 atoms, with no surface and no hydrogen of their own. A learned potential cooled each from a melt, at 10 K/ps from 1,900 to 700 K, at no pressure. r²SCAN relaxed the cells to zero pressure, though a cube keeps a shear stress of about 1 GPa, and aged them: it put a vacancy (neutral, and +2) or a proton at each O, or a hydride beside each metal atom, relaxed, undid that and relaxed again, and kept any form that was over 0.04 eV lower with no O–O or metal–metal bond. A wider search can still find lower ones. A sputtered or ALD film isn't made so, and its structure may differ.", "known_errors": "At 30 sites of ten such defects in three compositions, r²SCAN's search was repeated with up to twice the starts and other random shakes. Of their 55 forms, 51 kept their energy within 0.05 eV. The other four differed by 0.3 to 0.5 eV (20 to 35% of r²SCAN's mean gap), two each way, so a search can miss a lower form. In cells four times as large, relaxed again in r²SCAN at the lower cutoff and with no new search, 55 formation energies moved by 0.13 eV, and 39 levels by 0.12 (root mean squares; both about 9% of that gap). Those of charged added O, of two holes and of two trapped electrons moved by up to 0.5. At the same structures, 16 r²SCAN levels differed in VASP by 0.04 eV, and 47 formation energies by 0.08 (root mean squares; 3 and 6% of that gap). From each method's conduction edge, 27 two-electron levels of added O, and of N, F or Cl in an O's place, lay on average 0.60 eV higher in r²SCAN than in the RPA with G₀W₀'s edge, and 0.42 higher in HSE06 (20 and 14% of G₀W₀'s gap). DD-PBE0's and HISS's differed from the RPA's by 2 and 4% of it (root mean squares).", "lab_check": "No energy or level of this defect in an amorphous film was compared with a measurement, so those and their trends with composition are unchecked. We found no sound measured energy of a peroxide of In, Ga or Zn. In crystals, the enthalpies of making Li₂O₂, SrO₂ and BaO₂ from their metals' oxides and O₂ were compared with measured ones, at 298 K and with r²SCAN's harmonic modes. HSE06's were too high by 0.29 eV for each added O (a root mean square; 49% of their size), which misses our bar of 0.2 eV, DD-PBE0's by 49%, HISS's by 41% and r²SCAN's by 27%. HSE06's changes between metals were off by 17% of the measured changes, within our bar of 50%. HSE06's gap of amorphous InGaZnO₄ is 21% under measured ones, and DD-PBE0's and HISS's are 8 to 9% over.", "cell": {"atoms": "Ga48 Zn24 O96", "side_Å": 12.94, "film's_density_g/cm³": 5.08}, "site": "cell 8, site 104, an O that was chosen beside its cell's widest void", "cell's_gap_eV": {"r²SCAN": 2.05, "HSE06": 3.3, "DD-PBE0": 4.65, "HISS": 4.25, "HSE06, relaxed": 3.33}, "calculated_static_permittivity_in_the_correction": 10.4, "charges": [{"charge": "0", "starting_structures": "28", "it_is": "a triplet O₂ molecule", "bonds": ["O–O at 1.214 Å"], "its_anions": [{"atom": "O", "its_metals_(and_how_many_O_each_has)": "none", "Bader_charge_e": -0.08, "spin": 0.91}, {"atom": "O", "its_metals_(and_how_many_O_each_has)": "Zn at 2.49 Å (4 O)", "Bader_charge_e": -0.04, "spin": 0.93}], "from_the_chosen_site_Å": 3.23, "film's_change": {"furthest_move": "Zn by 0.47 Å", "bonds_made": "1 Zn–O"}, "its_own_atoms'_wavenumbers_cm⁻¹": [1525, 214, 157, 123, 116, 90], "formation_energy_eV": {"r²SCAN": 0.4, "HSE06": 0.85, "DD-PBE0": 0.83, "HISS": 0.84, "HSE06, relaxed": 0.83}, "to_add_for_a_free_energy_eV": {"against": "0.2 bar of O₂", "100 °C": 0.61, "250 °C": 0.84}}, {"charge": "−1", "starting_structures": "14", "it_is": "a superoxide ion", "bonds": ["O–O at 1.318 Å"], "its_anions": [{"atom": "O", "its_metals_(and_how_many_O_each_has)": "Zn at 2.22 Å (4 O)", "Bader_charge_e": -0.31, "spin": 0.54}, {"atom": "O", "its_metals_(and_how_many_O_each_has)": "Ga at 2.01 Å (4 O), Zn at 2.24 Å (4 O)", "Bader_charge_e": -0.46, "spin": 0.4}], "from_the_chosen_site_Å": 3.27, "film's_change": {"furthest_move": "O by 0.82 Å", "move_over_0.5_Å": "1 O", "bonds_made": "1 Zn–O"}, "atoms_within_3.5_Å_xyz": "O 0.28 -0.48 0.35; O -0.28 0.48 -0.35; Ga -2.23 0.95 -0.23; Zn 2.48 -0.37 0.06; Zn 0.85 2.24 -1.14; O -2.47 -0.48 1.01; O 2.23 0.81 -1.58; Zn -1.26 -1.54 2.11; O -1.32 2.65 -0.93; O 2.41 -0.19 2.07; O -0.16 -0.37 -3.32; O 1.44 2.98 0.54; O 0.32 -2.88 -1.73; O -2.38 -1.80 -1.73", "its_own_atoms'_wavenumbers_cm⁻¹": [1187, 520, 307, 229, 146, 130], "highest_filled_Kohn–Sham_level,_where_it's_over_the_valence_edge_and_lies_at_the_defect,_from_the_conduction_edge_eV": {"HSE06, relaxed": -3.08}, "formation_energy_eV": {"r²SCAN": -0.94, "HSE06": -0.81, "DD-PBE0": -1.37, "HISS": -1.2, "HSE06, relaxed": -0.84}, "of_which_the_images'_correction_in_r²SCAN_eV": 0.11, "to_add_for_a_free_energy_eV": {"against": "0.2 bar of O₂", "100 °C": 0.7}}, {"charge": "−2", "starting_structures": "40", "it_is": "a peroxide ion", "bonds": ["O–O at 1.471 Å"], "its_anions": [{"atom": "O", "its_metals_(and_how_many_O_each_has)": "Zn at 1.97 Å (3 O), Zn at 2.01 Å (3 O)", "Bader_charge_e": -0.68}, {"atom": "O", "its_metals_(and_how_many_O_each_has)": "Ga at 1.87 Å (4 O), Zn at 2.06 Å (4 O)", "Bader_charge_e": -0.73}], "from_the_chosen_site_Å": 3.32, "film's_change": {"furthest_move": "O by 0.97 Å", "move_over_0.5_Å": "1 O and 4 Zn", "bonds_broken": "2 Zn–O", "bonds_made": "1 Ga–O and 2 Zn–O"}, "atoms_within_3.5_Å_xyz": "O 0.25 -0.67 0.16; O -0.25 0.67 -0.16; Zn 2.21 -0.54 0.02; Ga -2.11 0.87 -0.18; Zn -0.73 -1.42 1.74; Zn 0.90 2.11 -1.09; O -2.37 -0.54 1.12; O 2.33 0.72 -1.57; O 2.45 -0.12 1.95; O -1.32 2.74 -0.92; O -0.03 -0.42 -3.33; O -2.26 -1.86 -1.71; O 1.52 3.01 0.51", "its_own_atoms'_wavenumbers_cm⁻¹": [899, 623, 497, 337, 231, 156], "highest_filled_Kohn–Sham_level,_where_it's_over_the_valence_edge_and_lies_at_the_defect,_from_the_conduction_edge_eV": {"r²SCAN": -1.19, "HSE06": -2.49, "DD-PBE0": -3.88, "HISS": -3.56, "HSE06, relaxed": -2.36}, "formation_energy_eV": {"r²SCAN": -2.1, "HSE06": -2.23, "DD-PBE0": -3.35, "HISS": -3.06, "HSE06, relaxed": -2.28}, "of_which_the_images'_correction_in_r²SCAN_eV": 0.47, "to_add_for_a_free_energy_eV": {"against": "0.2 bar of O₂", "100 °C": 0.76}}], "between_the_charges'_forms_in_r²SCAN_Å": {"0 and −1": 0.4, "0 and −2": 0.5, "−1 and −2": 0.1}, "levels_from_the_conduction_edge_eV": {"(0/−2)": {"r²SCAN": -1.25, "HSE06": -1.54, "DD-PBE0": -2.09, "HISS": -1.95, "HSE06, relaxed": -1.56}, "(0/−1)": {"r²SCAN": -1.34, "HSE06": -1.66, "DD-PBE0": -2.2, "HISS": -2.04, "HSE06, relaxed": -1.67}, "(−1/−2)": {"r²SCAN": -1.16, "HSE06": -1.43, "DD-PBE0": -1.98, "HISS": -1.86, "HSE06, relaxed": -1.45}}, "correlation_energy_U,_the_second_electron's_level_less_the_first's_eV": {"r²SCAN": 0.18, "HSE06": 0.24, "DD-PBE0": 0.22, "HISS": 0.18, "HSE06, relaxed": 0.22}, "stablest_of_these_charges_at_the_conduction_edge,_before_any_hop": {"r²SCAN": "−2", "HSE06": "−2", "DD-PBE0": "−2", "HISS": "−2", "HSE06, relaxed": "−2"}, "those_methods_agree_on_it": true, "note_on_the_runs": "A run of rough relaxations has up to four, with the time of all and the steps of the longest.", "run_times": ["rough r²SCAN relaxations of a search, in our DFT code, 7 runs (170 atoms): 511 to 1,454 s each on 8 vCPUs (AMD EPYC, Intel Xeon).", "rough r²SCAN relaxations of a search, in our DFT code, 29 runs (168 to 170 atoms): 102 to 3,169 s each on 4 vCPUs (AMD EPYC, Intel Xeon).", "relaxations with a learned potential, and not DFT, 2 runs (170 atoms): 7 to 8 s each on one shared H100.", "r²SCAN relaxation and single point, in our DFT code (170 atoms): 2,012 s on 16 vCPUs (Intel Xeon).", "single points in HSE06, DD-PBE0, HISS, with the search for lower states, in our DFT code, 4 runs (168 to 170 atoms): 41 to 151 s each on one H100.", "HSE06 relaxation and single point, in our DFT code, 4 runs (168 to 170 atoms): 20 to 61 s each on one H100.", "r²SCAN force constants by finite differences, in our DFT code, 4 runs (168 to 170 atoms): 207 to 1,498 s each on 8 vCPUs (AMD EPYC, Intel Xeon).", "r²SCAN relaxation and single point, in our DFT code, 3 runs (168 to 170 atoms): 201 to 545 s each on 8 vCPUs (AMD EPYC, Intel Xeon).", "the molecule O₂ in each method, in our DFT code (2 atoms): 43 s on one H200.", "single points in r²SCAN, HSE06, DD-PBE0, HISS, with the search for lower states, in our DFT code (168 atoms): 124 s on one H100.", "single points in HSE06, with the search for lower states, in our DFT code (168 atoms): 38 s on one H100."]}